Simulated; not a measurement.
{"formula": "KTl2TcBr8", "space_group": "P2/m", "property": "band gap", "method": {"name": "HSE06, without phonons or spin–orbit coupling", "program": "dft", "known_error": "In our tests HSE06 left no gap in two magnets that are measured to have one of about 1 eV or more."}, "notes": ["The calculation keeps the crystal's symmetry, so it could miss a gap that needs orbitals or charges to order, or atoms to pair.", "Spin–orbit coupling, which is left out, can open a gap in a partly filled 4d or 5d shell.", "The remaining notes are on the crystal's structure and ground state.", "Without a U, r²SCAN+rVV10 can turn an insulating oxide or halide with moments into a metal.", "r²SCAN+rVV10 can give a metal moments that are too large, or that the real one lacks, and can choose the wrong order."], "caution": "The crystal's structure or ground state is in some doubt; see the notes after the results.", "values": {"band_gap_eV": 0.0}, "structure": {"cell": {"a": 6.213, "b": 9.203, "c": 7.407, "beta": 112.59}, "sites": [["K", "1a", 0, 0, 0], ["Tl", "2k", 0, 0.2452, 0.5], ["Tc", "1b", 0, 0.5, 0], ["Br", "2m", 0.3047, 0, 0.7163], ["Br", "2n", 0.2398, 0.5, 0.7973], ["Br", "4o", 0.2594, 0.3064, 0.2178]], "relaxed_in": "r²SCAN+rVV10", "starting_structure": "a calculated one from the Alexandria database"}, "ground_state": {"method": "r²SCAN+rVV10", "program": "dft", "energy_above_hull_meV_per_atom": 100, "band_gap_eV": 0.0, "band_gap_with_spin_orbit_eV": 0.0, "magnetic_order": "ferromagnetic"}, "notes_on_the_results": {"notes": ["It isn't counted as a half-metal in HSE06: the minority spin has a gap of 1.24 eV, but the Fermi level lies at or beyond its lower edge.", "The remaining notes are on the crystal's structure and ground state.", "The crystal's strongest bonds, judged by their lengths, formed layers before its relaxation, and now form a three-dimensional network."]}, "run_times": {"this_property": ["HSE06 single point with band energies, 2 runs (12 atoms, 40 k-points, bands at 9 k-points, spin-polarised): 40 to 44 s each on 32 vCPUs (Intel Xeon).", "PBEsol+U single point, 6 runs (12 atoms, 8 k-points, spin-polarised): 12 to 15 s each on 4 vCPUs (Intel Xeon), summing to 81 s.", "PBEsol+U search for the lowest filling of the orbitals (12 atoms, 8 k-points, spin-polarised, light settings): 13 s on 4 vCPUs (Intel Xeon).", "Together these used 51 vCPU-minutes."]}}